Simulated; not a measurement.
{"formula": "SrZr(AsO4)2", "space_group": "C2/m", "property": "Seebeck coefficient against doping and temperature", "of": {"carriers": "electrons"}, "method": {"name": "Boltzmann equation at a constant relaxation time, on HSE06's bands with spin–orbit coupling, as our own script fitted them to its levels and r²SCAN's", "program": "The DFT code and BoltzTraP2 26.3.1", "known_error": "In our only tests with gaps over 1 eV in r²SCAN, on three oxides and TiCoSb, whose gaps reach 2.2 eV, it fell short of all 14 measured coefficients, typically by a third."}, "notes": ["BoltzTraP2 interpolated the bands from 325 k-points that symmetry leaves distinct, and misses further points near the edges by about 1 meV.", "Each mass is that of one parabolic band with as many electrons and the same conductivity or Seebeck coefficient.", "While one sign of carrier conducts, the coefficient depends on how the relaxation time changes with energy, and not on its length. The second set of values has scattering in proportion to the density of states, which in doped crystals missed measurements by more, nearly always falling short, and sometimes had the wrong sign.", "The highest power factor is sought among the dopings of 10¹⁷ to 10²¹ per cm³ that give the coefficient the carriers' own sign, and leave the Fermi level within 0.5 eV of the gap.", "Doping only moves the Fermi level in the static crystal's bands, which is crude at 10²¹ per cm³. Phonon drag and polarons are left out, and whether the crystal can be so doped or so heated isn't calculated.", "The remaining notes are on the crystal's structure and ground state.", "The gap in r²SCAN is typically 20 to 30% too narrow, by our tests."], "caution": "Some of these results are doubtful; see the notes after them.", "structure": {"cell": {"a": 8.453, "b": 5.604, "c": 7.6, "beta": 92.16}, "sites": [["Sr", "2a", 0, 0, 0], ["Zr", "2c", 0, 0, 0.5], ["As", "4i", 0.3668, 0, 0.7289], ["O", "4i", 0.2377, 0, 0.5549], ["O", "4i", 0.2931, 0, 0.9268], ["O", "8j", 0.0197, 0.2511, 0.2941]], "relaxed_in": "r²SCAN", "starting_structure": "a calculated one, made by putting other elements into a structure from the Materials Project or the Crystallography Open Database and relaxing it with the learned potential PET-OMat"}, "values": {"net_doping_per_cm3": [1e+18, 1e+19, 1e+20, 1e+21], "seebeck_coefficient_microvolt_per_K": {"300 K": [-552, -355, -168, -29], "600 K": [-626, -428, -232, -60], "900 K": [-665, -467, -270, -89]}, "seebeck_coefficient_with_scattering_by_density_of_states_microvolt_per_K": {"300 K": [-503, -309, -141, -20], "600 K": [-598, -401, -210, -37], "900 K": [-639, -441, -245, -55]}, "seebeck_coefficient_by_axis_microvolt_per_K": {"best conducting": {"300 K": [-555, -358, -170, -30], "600 K": [-628, -430, -234, -64], "900 K": [-670, -471, -274, -97]}, "second": {"300 K": [-553, -356, -168, -27], "600 K": [-625, -427, -230, -51], "900 K": [-660, -461, -263, -71]}, "third": {"300 K": [-479, -281, -86, 4], "600 K": [-539, -341, -142, -67], "900 K": [-588, -391, -197, -129]}}, "conductivity_over_relaxation_time_1e18_per_ohm_m_s": {"300 K": [0.027, 0.27, 2.6, 21], "600 K": [0.025, 0.25, 2.4, 21], "900 K": [0.023, 0.23, 2.3, 19]}, "conductivity_over_relaxation_time_by_axis_1e18_per_ohm_m_s": {"best conducting": {"300 K": [0.05, 0.5, 4.9, 42], "600 K": [0.048, 0.47, 4.7, 41], "900 K": [0.045, 0.45, 4.4, 39]}, "second": {"300 K": [0.028, 0.28, 2.7, 22], "600 K": [0.026, 0.26, 2.5, 21], "900 K": [0.024, 0.24, 2.3, 19]}, "third": {"300 K": [0.0021, 0.02, 0.13, 0.14], "600 K": [0.001, 0.0098, 0.078, 0.18], "900 K": [0.00063, 0.0062, 0.053, 0.23]}}, "fermi_level_above_the_conduction_band_bottom_eV": {"300 K": [-0.1, -0.04, 0.03, 0.25], "600 K": [-0.26, -0.14, 0.0, 0.24], "900 K": [-0.43, -0.25, -0.06, 0.23]}, "conductivity_mass_in_electron_masses": {"300 K": [1.1, 1.1, 1.1, 1.3], "600 K": [1.1, 1.1, 1.2, 1.4], "900 K": [1.2, 1.2, 1.2, 1.4]}, "seebeck_mass_in_electron_masses": {"300 K": [1.6, 1.6, 1.6, 0.96], "600 K": [1.4, 1.4, 1.4, 1.0], "900 K": [1.3, 1.3, 1.2, 1.0]}, "highest_power_factor_over_relaxation_time_1e10_W_per_m_K2_s": {"300 K": 7.3, "600 K": 15, "900 K": 21}, "doping_at_that_power_factor_per_cm3": {"300 K": 1e+20, "600 K": 2e+20, "900 K": 3e+20}, "seebeck_coefficient_at_that_power_factor_microvolt_per_K": {"300 K": -156, "600 K": -168, "900 K": -171}, "gap_of_these_bands_eV": 5.41}, "ground_state": {"method": "r²SCAN", "program": "dft", "energy_above_hull_meV_per_atom": 14, "magnetic_order": "none"}, "notes_on_the_results": {"notes": ["The bands are r²SCAN's, corrected by a fit to HSE06's own levels at 44 k-points. Near the edges the fit misses a point that is left out of it by about 2 meV, on average.", "The bands have a gap of 5.41 eV, against a gap of 4.19 eV in r²SCAN with spin–orbit coupling.", "Within 0.3 eV of their bottom, the conduction bands have minima at the zone-boundary point k = (1, 0, 0) (one valley). Here k is in the reciprocal axes of the conventional cell. Valleys with a barrier of under 15 meV between them count as one.", "The values without an axis are for grains of all orientations side by side. In so low a symmetry the axes are the conductivity's principal ones, which are found anew at each doping and temperature. It can conduct under 5% as well along the third as it does at best, so the coefficient there is of little use."]}, "run_times": {"this_property": ["r²SCAN+SOC single point with band energies, 5 runs (12 atoms, 48 k-points): from 13 s (bands at 11 k-points) to 35 s (bands at 96 k-points) on 16 vCPUs (Intel Xeon), summing to 2.2 min.", "Gaussian-process model of a hybrid's correction to the bands, 3 runs: 1 to 2 s each on 4 vCPUs (AMD EPYC), summing to 4 s.", "HSE06+SOC single point with band energies, 2 runs (12 atoms, 24 k-points, light settings): 56 s (bands at 18 k-points) and 2.3 min (bands at 15 k-points) on 16 vCPUs.", "BoltzTraP2, band interpolation and Boltzmann transport (12 atoms, 9 bands, 325 irreducible k-points): 8 s on 4 vCPUs (AMD EPYC).", "BoltzTraP2, band interpolation and search for valleys (12 atoms, 9 bands, 325 irreducible k-points): 3 s on 4 vCPUs (AMD EPYC).", "Together these used 87 vCPU-minutes."]}}